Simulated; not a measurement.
{"formula": "CaMn2O(PO4)2", "space_group": "Pnma", "property": "band gap", "method": {"name": "HSE06, without phonons or spin–orbit coupling", "program": "dft", "known_error": "In our tests on 44 magnetic insulators of 3d metals, HSE06 missed the measured gap, mostly an edge of absorption, by 0.7 eV on average, and was usually too wide."}, "notes": ["The least direct gap is taken within one spin.", "HSE06's band edges were sought on its k-mesh, at points where the ground state's bands lie at or near their edges, and where its own levels pointed to a narrower gap. So a place that symmetry doesn't fix is usually taken from those bands, and is only rough.", "HSE06 can hold up moments and open a false gap in a compound that is really a metal, as many with one d electron or a mixed valence are.", "Coordinates of k are in the reciprocal axes of the conventional cell.", "The remaining notes are on the crystal's structure and ground state.", "r²SCAN+U can choose the wrong magnetic order, or give one to a crystal that really has none."], "caution": "The crystal's structure or ground state is in some doubt; see the notes after the results.", "values": {"band_gap_eV": 1.86, "gap_type": "indirect", "valence_top_at": "zone-boundary point k = (0, 0.5, 0)", "conduction_bottom_at": "zone-boundary point k = (0, 0, 0.5)", "least_direct_gap_eV": 2.35, "least_direct_gap_at": "near k = (0, 0.33, 0.33)", "sizes_of_the_largest_moments_within_atomic_spheres_μB": {"Mn": 3.46}}, "structure": {"cell": {"a": 13.962, "b": 6.502, "c": 7.339}, "sites": [["Ca", "4c", 0.2151, 0.25, 0.1072], ["Mn", "4a", 0, 0, 0], ["Mn", "4c", 0.1157, 0.25, 0.6501], ["P", "4c", 0.3045, 0.25, 0.5865], ["P", "4c", 0.433, 0.25, 0.1201], ["O", "4c", -0.0061, 0.25, 0.5527], ["O", "4c", 0.054, 0.25, 0.8936], ["O", "4c", 0.2308, 0.25, 0.4325], ["O", "4c", 0.2412, 0.25, 0.7625], ["O", "4c", 0.4958, 0.25, 0.291], ["O", "8d", 0.1349, 0.5632, 0.62], ["O", "8d", 0.1324, 0.5574, 0.0861]], "relaxed_in": "r²SCAN+U (U = 1.7 eV on Mn)", "starting_structure": "a calculated one from the Materials Project"}, "ground_state": {"method": "r²SCAN+U", "program": "dft", "energy_above_hull_meV_per_atom": 4, "band_gap_eV": 0.5, "magnetic_order": "ferromagnetic", "kind_of_order_is_decided_in_this_method": false}, "notes_on_the_results": {"notes": ["Both edges belong to the majority spin.", "The remaining notes are on the crystal's structure and ground state.", "The magnetic order is undecided, since the lowest states are too close to rank with confidence.", "The gap depends on the order: in r²SCAN+U and on the same k-points, another state, with opposed spins and no net moment, has a gap that is 0.08 eV wider."]}, "run_times": {"this_property": ["HSE06 single point with band energies (56 atoms, 18 k-points, bands at 9 k-points, spin-polarised): 2.5 min on 32 vCPUs (AMD EPYC)."]}}